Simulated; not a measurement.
{"formula": "ZrRh0.75Co0.25P", "space_group": "Pnma", "property": "random alloy", "of": {"alloy": "ZrRh1-xCoxP", "x": 0.25}, "method": {"name": "r²SCAN on a special quasirandom cell of 60 atoms, at 0 K and without the entropy of mixing", "program": "The DFT code, and icet 4.0 for the arrangement", "known_error": "We have no test on such alloys, and in our tests on eight alloys of two metals, the mixing energy missed the measured or fitted one by 17 meV per atom on average, and by 48 in Cu–Au."}, "notes": ["Neither end member was found to have moments, and the cell was calculated without spin.", "r²SCAN puts the magnetic metals Cr, Fe and Co too low in energy beside many of their compounds, so one that has been made can seem unstable, most of all where that element is among its competing phases. In our tests, the formation energies of CoSb, Co₂P, Zr₂Co, HfCo₂, FeGe, FeSi and Cr₃Si lay about 0.1 to 0.2 eV per atom above measured ones, but those of Pt's alloys with Cr or Fe (CrPt₃, FePt, FePt₃ and Fe₃Pt) lay about as far below."], "structure": {"cell": {"a": 6.468, "b": 3.775, "c": 7.337}, "sites": [["Zr", "4c", 0.0249, 0.25, 0.1813], [{"Rh": 0.75, "Co": 0.25}, "4c", 0.1421, 0.25, 0.5622], ["P", "4c", 0.2644, 0.25, 0.8797]], "relaxed_in": "r²SCAN", "starting_structure": "one between the relaxed ZrRhP and ZrCoP, both begun in the structure of ZrRhP, which is a calculated one from the Materials Project"}, "values": {"mixing_energy_meV_per_atom": 10.0, "interaction_parameter_eV_per_shared_site": 0.16, "formation_energy_eV_per_atom": -1.322, "density_g_per_cm3": 7.94, "volume_Å3_per_atom": 14.93, "volume_above_vegards_law_percent": 0.2}, "ground_state": {"method": "r²SCAN", "program": "dft", "energy_above_hull_meV_per_atom": 10}, "notes_on_the_results": {"notes": ["The mixing energy takes the end members on the cell's own k-points, and would be 10.1 meV per atom with them on their usual meshes. In our tests on small cells of metals, the k-points left errors of up to 4 meV per atom in the mixing energy.", "The structure is the supercell's average, in ZrRhP's symmetry, and the atoms lie up to 0.11 Å from its sites. A learned potential took the relaxation's first steps, and DFT finished it.", "The formation energy is relative to ω-Zr (lower in r²SCAN than its usual form), fcc Rh, ferromagnetic fcc Co (lower in r²SCAN than its usual form) and black P (measured enthalpies usually start from red P or else from white P, which lies higher)."]}, "run_times": {"this_property": ["r²SCAN single point, 4 runs (12 atoms): from 10 s (168 k-points, light settings) to 15 s (168 k-points, spin-polarised, light settings) on 4 vCPUs (AMD EPYC), summing to 51 s.", "r²SCAN single point (12 atoms, 500 k-points): 8 s on 16 vCPUs (AMD EPYC).", "r²SCAN relaxation (12 atoms, 224 k-points, 6 steps): 11 s on 16 vCPUs (AMD EPYC).", "r²SCAN single point with band energies, 2 runs (12 atoms, 270 k-points): 11 s (bands at 222 k-points) and 25 s (bands at 694 k-points) on 16 vCPUs (AMD EPYC).", "r²SCAN single point with band energies, 2 runs (12 atoms, 270 k-points): 15 s (bands at 39 k-points) and 15 s (bands at 17 k-points) on 4 vCPUs (AMD EPYC).", "The learned potential PET-OMat, first guess at the structure, which DFT may not use (12 atoms): 10 s on 4 vCPUs (AMD EPYC).", "r²SCAN single point, 9 runs (12 atoms): from 7 s (224 k-points, light settings) to 28 s (192 k-points, spin-polarised, light settings) on 4 vCPUs (AMD EPYC), summing to 2.5 min.", "r²SCAN single point, 6 runs: from 10 s (12 atoms, 192 k-points, spin-polarised, light settings) to 4.1 min (60 atoms, 120 k-points) on 16 vCPUs (AMD EPYC), summing to 6.0 min.", "r²SCAN relaxation, 2 runs: 10 s (12 atoms, 224 k-points, 5 steps) and 2.6 min (60 atoms, 48 k-points, 4 steps) on 16 vCPUs (AMD EPYC).", "r²SCAN single point with band energies, 2 runs (12 atoms, 270 k-points): 13 s (bands at 246 k-points) and 24 s (bands at 745 k-points) on 16 vCPUs (AMD EPYC).", "r²SCAN single point with band energies (12 atoms, 270 k-points, bands at 18 k-points): 17 s on 4 vCPUs (AMD EPYC).", "The learned potential PET-MAD, relaxations of the shaken end members, with the choice of their supercell, 2 runs: 31 s (60 atoms) and 45 s (120 atoms) on 4 vCPUs (AMD EPYC).", "HSE06 single point with band energies, 2 runs (12 atoms, 108 k-points, bands at 6 k-points): 33 to 36 s each on 16 vCPUs (AMD EPYC).", "icet and the learned potential PET-MAD, search for a special quasirandom structure, and its relaxation to start DFT from (60 atoms): 33 s on 4 vCPUs (AMD EPYC).", "Together these used 3.5 vCPU-hours.", "Its runs, timed or not, include those on its pure end members."]}}